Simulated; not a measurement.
{"formula": "ScIn3F6", "space_group": "Fmmm", "property": "band gap", "method": {"name": "HSE06, without phonons or spin–orbit coupling, but for the values that name the coupling", "program": "dft", "known_error": "In our tests on 31 oxides and halides of Zn, Cd, Ga, In, Ge, Sn or Sb, HSE06's gap was nearly always narrower than the measured one, by 0.55 eV on average."}, "notes": ["HSE06's band edges were sought on its k-mesh, at points where the ground state's bands lie at or near their edges, and where its own levels pointed to a narrower gap. So a place that symmetry doesn't fix is usually taken from those bands, and is only rough.", "Coordinates of k are in the reciprocal axes of the conventional cell."], "values": {"band_gap_eV": 2.04, "gap_type": "indirect", "valence_top_at": "Γ", "conduction_bottom_at": "near k = (0, 0.33, 1)", "least_direct_gap_eV": 2.15, "least_direct_gap_at": "zone-boundary point k = (0, 0, 1)", "band_gap_with_spin_orbit_eV": 2.02}, "structure": {"cell": {"a": 7.647, "b": 9.018, "c": 11.025}, "sites": [["Sc", "4a", 0, 0, 0], ["In", "4b", 0, 0, 0.5], ["In", "8f", 0.25, 0.25, 0.25], ["F", "8h", 0, 0.2222, 0], ["F", "16n", 0.1889, 0, 0.1289]], "relaxed_in": "r²SCAN", "starting_structure": "a calculated one from the Alexandria database"}, "ground_state": {"method": "r²SCAN", "program": "dft", "energy_above_hull_meV_per_atom": 133, "band_gap_eV": 1.51, "magnetic_order": "none"}, "notes_on_the_results": {"notes": ["The gap with spin–orbit coupling is HSE06's, less the 0.02 eV that the coupling takes from the gap in r²SCAN on this structure."]}, "run_times": {"this_property": ["HSE06 single point with band energies (10 atoms, 4×4×4 k-mesh, bands at 3 k-points): 17 s on 16 vCPUs (AMD EPYC).", "r²SCAN+SOC single point with band energies (10 atoms, 4×4×4 k-mesh, with a search for the band edges over many further k-points): 12 s on 16 vCPUs (AMD EPYC).", "Together these used 7.7 vCPU-minutes.", "Of these, the runs added for a study of the band edges with spin–orbit coupling (methods run: r²SCAN+SOC) used 3.2 vCPU-minutes.", "A calculation may also rest on runs that weren't added for it."]}}